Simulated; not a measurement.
{"formula": "NiIr4CuGa2", "space_group": "P4/mmm", "property": "relaxed structure and formation energy", "method": {"name": "r²SCAN", "program": "our DFT code", "known_error": "On magnetic metals in our tests, it missed measured formation enthalpies by 0.08 eV per atom and volumes by 2% on average. Its competing phases and elements may have used any of our builds. Put on one zero, their energies agreed within 0.13 meV per atom in nine of ten, but about one magnetic run in fifty ended in another state."}, "notes": ["A learned potential took the relaxation's first steps, and DFT finished it. No distortion of lower symmetry was looked for, except any that an order of spins or orbitals brings, so the crystal may be unstable against one.", "The values with spin–orbit coupling rest on a further run, with no atom moved and the spins started along c. All the others leave it out. In our tests on six compounds, our DFT code and VASP differed by 0.01 eV per atom on average in the coupling's effect on the formation energy.", "The hull is built from a list of measured and predicted phases of these elements, in the same method. Most of those were relaxed by a learned potential and then loosely by DFT, which in a few left the potential's cell as it was.", "In our tests the cohesive energies of 22 transition metals missed by 0.4 eV per atom on average, and a compound carries its elements' errors in proportion.", "The states at the Fermi level are averaged over about 0.1 eV.", "A label such as Ga1 counts that element's sites, in the structure's order.", "Our list of phases has no other structure of this formula, so none was compared.", "r²SCAN can give a metal moments that are too large, or that the real one lacks, and can choose the wrong order."], "values": {"formation_energy_eV_per_atom": -0.199, "energy_above_hull_meV_per_atom": 46, "cohesive_energy_eV_per_atom": 5.54, "band_gap_eV": 0.0, "states_at_fermi_level_per_eV_per_atom": 0.46, "unenhanced_sommerfeld_coefficient_mJ_per_K2_per_mol_of_atoms": 1.08, "density_g_per_cm3": 16.13, "volume_Å3_per_atom": 13.26, "magnetic_order": "ferromagnetic", "kind_of_order_is_decided_in_this_method": true, "net_moment_μB_per_formula_unit": 2.14, "formation_energy_with_spin_orbit_eV_per_atom": -0.18, "band_gap_with_spin_orbit_eV": 0.0, "states_at_fermi_level_with_spin_orbit_per_eV_per_atom": 0.54, "dimensions_of_bonding": 3, "is_polar": false, "nearest_neighbours_Å": {"Ir–Ga": 2.57, "Ni–Ir": 2.57, "Ir–Cu": 2.59}, "neighbours": {"Ni": "8 Ir at 2.57 Å and 6 Ga (4 at 2.98 and 2 at 2.99 Å)", "Ir": "2 Ni at 2.57 Å, 4 Ga (2 at 2.57 and 2 at 2.59 Å), 2 Cu at 2.59 Å and 6 Ir (1 at 2.95, 4 at 2.98 and 1 at 3.02 Å)", "Cu": "8 Ir at 2.59 Å and 6 Ga (4 at 2.98 and 2 at 2.99 Å)", "Ga1": "8 Ir at 2.59 Å, 4 Cu at 2.98 Å and 2 Ni at 2.99 Å", "Ga2": "8 Ir at 2.57 Å, 4 Ni at 2.98 Å and 2 Cu at 2.99 Å"}, "lowest_mixture_of_other_formulas": [{"formula": "Ir6CuGa5", "space_group": "Cmmm", "share_of_atoms": 0.5, "formation_energy_eV_per_atom": -0.396, "structure_is_by_analogy": true}, {"formula": "Ir", "share_of_atoms": 0.25}, {"formula": "Ni3Ga", "space_group": "Pm-3m", "share_of_atoms": 0.167, "formation_energy_eV_per_atom": -0.278, "structure_is_from": "the Materials Project"}, {"formula": "Cu", "share_of_atoms": 0.083}], "energy_above_that_mixture_meV_per_atom": 46}, "structure": {"cell": {"a": 4.216, "c": 5.97}, "sites": [["Ni", "1a", 0, 0, 0], ["Ir", "4i", 0, 0.5, 0.2472], ["Cu", "1d", 0.5, 0.5, 0.5], ["Ga", "1b", 0, 0, 0.5], ["Ga", "1c", 0.5, 0.5, 0]], "relaxed_in": "r²SCAN", "before_relaxation": {"source": "a calculated one from the Open Quantum Materials Database", "space_group": "P4/mmm", "cell": {"a": 4.251, "c": 6.018}, "sites": [["Ni", "1a", 0, 0, 0], ["Ir", "4i", 0, 0.5, 0.2466], ["Cu", "1d", 0.5, 0.5, 0.5], ["Ga", "1b", 0, 0, 0.5], ["Ga", "1c", 0.5, 0.5, 0]]}}, "notes_on_the_results": {"notes": ["The formation energy is relative to ferromagnetic fcc Ni, fcc Ir, fcc Cu and α-Ga."]}, "run_times": {"relaxation_and_ground_state": ["The learned potential PET-OMat, first guess at the structure, which DFT may not use (8 atoms): 8 s on 4 vCPUs (AMD EPYC).", "Our DFT code, r²SCAN single point, 9 runs: from 5 s (8 atoms, 400 k-points, light settings) to 28 s (16 atoms, 200 k-points, spin-polarised, light settings) on 4 vCPUs (AMD EPYC), summing to 2.5 min.", "Our DFT code, r²SCAN single point, 6 runs (spin-polarised): from 12 s (8 atoms, 1,152 k-points) to 50 s (32 atoms, 288 k-points) on 16 vCPUs (AMD EPYC), summing to 2.3 min.", "Our DFT code, r²SCAN relaxation (8 atoms, 392 k-points, spin-polarised, 4 steps): 13 s on 16 vCPUs (AMD EPYC).", "Our DFT code, r²SCAN single point with band energies (8 atoms, 1,152 k-points, bands at 207 k-points, spin-polarised): 23 s on 16 vCPUs (AMD EPYC).", "Our DFT code, r²SCAN single point with density of states (8 atoms, 245 k-points, 1,960-point k-mesh for the density of states, spin-polarised): 10 s on 16 vCPUs (AMD EPYC).", "Our DFT code, r²SCAN+SOC single point with density of states (8 atoms, 245 k-points, 1,960-point k-mesh for the density of states): 35 s on 16 vCPUs (AMD EPYC).", "Together these used 69 vCPU-minutes."]}}